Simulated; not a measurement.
{"formula": "CsTa3O6(SeO3)2", "space_group": "P-3m1", "property": "relaxed structure and ground state", "method": {"name": "revPBE", "program": "dft", "in_general": "The crystal is relaxed with density functional theory in a plane-wave PAW code, using revPBE, a GGA functional, with spin. DFT starts from a learned potential's guess (PET-MAD or PET-OMat) where that lies near the starting structure, and from the starting structure too where the guess goes far. A few collinear magnetic orders are tried wherever a moment survives, and the relaxation keeps the starting symmetry unless such an order lowers it. All this is at 0 K, for perfectly ordered crystals, without zero-point energy, spin–orbit coupling, a Hubbard U or long-range dispersion forces."}, "values": {"volume_Å3_per_atom": 17.23, "density_g_per_cm3": 5.49, "formation_energy_eV_per_atom": -2.013, "band_gap_eV": 2.62, "least_direct_gap_eV": 2.62, "magnetic_order": "none"}, "structure": {"cell": {"a": 5.62, "c": 11.337}, "sites": [["Cs", "1a", 0, 0, 0], ["Ta", "1b", 0, 0, 0.5], ["Ta", "2d", "1/3", "2/3", 0.3117], ["Se", "2d", "1/3", "2/3", 0.7411], ["O", "6i", 0.1662, 0.8338, 0.3974], ["O", "6i", 0.4936, 0.5064, 0.81]], "relaxed_in": "revPBE", "starting_structure": "a measured one from the Crystallography Open Database", "before_relaxation": {"space_group": "P-3m1", "cell": {"a": 5.515, "c": 10.571}, "sites": [["Cs", "1a", 0, 0, 0], ["Ta", "1b", 0, 0, 0.5], ["Ta", "2d", "1/3", "2/3", 0.3004], ["Se", "2d", "1/3", "2/3", 0.7527], ["O", "6i", 0.166, 0.834, 0.3913], ["O", "6i", 0.4934, 0.5066, 0.8253]]}}, "measured": ["Measured at an unlisted temperature: a = 5.515 Å and c = 10.571 Å (Cao et al., Inorganic Chemistry, 2015; COD 4343180). The relaxed volume is 11.4% larger. In the measured cell, the relaxed fractional coordinates put every atom within 0.17 Å of its measured place."], "notes_on_the_results": {"notes": ["Relaxed CsTa₃O₆(SeO₃)₂: space group P-3m1, 18 atoms in the primitive cell, 17.23 Å³ per atom, 5.49 g/cm³", "Neighbours: Cs has 12 O at 3.54 Å. Ta1 has 6 O at 1.99 Å [TaO₆ octahedron]. Ta2 has 6 O (3 at 1.89 and 3 at 2.18 Å) [TaO₆ octahedron, uneven bonds, angles 84 to 96°]. Se has 3 O at 1.75 Å [SeO₃ trigonal pyramid]. O1 has 2 Ta at 1.89 and 1.99 Å (175° apart). O2 has 1 Se at 1.75 Å, 1 Ta at 2.18 Å (Se–O–Ta 114°) and 2 Cs at 3.54 Å. The shortest Ta–Ta distance is 3.88 Å.", "Formation energy: −2.013 eV per atom, from bcc Cs (space group Im-3m), bcc Ta (space group Im-3m), trigonal Se (space group P3_121) and O₂ molecules.", "Magnetism: no moments survive from a start with parallel spins.", "Band gap (revPBE): 2.62 eV, direct, at Γ."]}, "run_times": {"this_calculation": ["revPBE single point, 2 runs (18 atoms): 12 s (48 k-points, spin-polarised) and 16 s (196 k-points) on 4 vCPUs (Intel Xeon).", "revPBE relaxation, 2 runs (18 atoms): 8 s (36 k-points, 2 steps) and 9 s (48 k-points, 8 steps) on 4 vCPUs.", "revPBE single point with band energies, 2 runs (18 atoms, 36 k-points): 6 s (bands at 3 k-points) and 15 s (bands at 51 k-points) on 4 vCPUs (Intel Xeon).", "Together these used 4.4 vCPU-minutes."]}}